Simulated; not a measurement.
{"property": "cleavage", "host": "IrO2", "host_structure": "rutile-type", "plane": "(1 0 1)", "series": ["The cleavage of rutile-type IrO2", "The cleavage of rutile-type crystals on (1 0 1)"], "definition": "The work of separation is the energy to part the crystal at a cut, per unit area, and so is the sum of the two new faces' energies. The rigid one moves the two sides apart with no atom relaxed, and the traction is its slope with the opening. The cut is the one with the lowest relaxed work that was found in the plane's own cell, and the lowest work also counts any wider cell that was searched. Griffith's toughness is the stress intensity at which a sharp mode-I crack on this plane releases the lowest work, by anisotropic elasticity in plane strain. It is given as a range over the directions of the crack's front. It leaves out lattice trapping and plastic flow, so a ductile metal's real toughness is far higher. The z axis is the plane's normal, so a slab's upper face is (1 0 1).", "method": "r²SCAN in VASP 6.6.1 (a patched build), on 36 atoms that are 15.5 Å thick, in a cell of 4.49 × 5.49 Å, with about 12.5 Å of vacuum once they're apart. The learned potential PET-MAD ranked 21 cuts of the plane's own cell, and searched the lowest for other forms, in 134 relaxations from shakes and bursts of heat. No wider cell was searched. r²SCAN then relaxed the starts that are listed, and every value and structure here is DFT's. No atom was added or removed, and a reconstruction of a longer period would be missed. Forms in which N or O pairs as in a molecule were left out, where there was any other. Proposed forms in which a layer peels off were left out, since in a metastable crystal they begin another phase. So were clean faces on which the search's heat or hard shakes had put an atom on another element's site, or sunk one metal below another, which takes diffusion. The slab's middle, with 8 of its atoms, was held as in the crystal. The rest was relaxed on 25 k-points, and the energy is on 64 k-points, with Methfessel–Paxton smearing of 0.2 eV and, where its faces differ, a dipole correction. A relaxation had that only if the slab has a gap and its two vacuum levels differ by over 1 eV. The closed cell has the same points in the plane, and its cut was opened by lengthening its third vector, with fewer points along that as it opens, which can move the curve's tail by up to 3% of the work. All values are from plane waves to 600 eV and the PAW datasets Ir_sv_GW and O_GW_new. Stresses were corrected for the basis's Pulay stress. Moments, parallel on each face, were tried on any d elements among the atoms that lose bonds. A magnetic state is given if it's over 4 meV lower, so where moments are just setting in, a traction can be too high by a few per cent of the peak. PBEsol, RPBE and r²SCAN+rVV10 repeated the key energies, and the traction at r²SCAN's peak, as single points on its structures, strained to their own lattices, but for r²SCAN+rVV10, which is on r²SCAN's. The other functionals had the starting moments of r²SCAN's magnetic states, and tried no others. Bader's charges are from critic2. Neighbours are listed out to 2.39 Å, or to 1.22 times the nearest one's distance if that is more, and gaps are those on the k-mesh. There is no spin–orbit coupling, zero-point motion or temperature.", "known_errors": "The main method missed its check against published measurements, most of them taken from abstracts or at second hand: Griffith's toughness was off by 64% (1.3 MPa√m) at the median of 12 measured planes of metallic crystals, and too low in 9, as plastic flow adds to the real one, and the order was right in 60% of the pairs whose measurements differ by over 30%. The plane of lowest toughness was one that is seen to cleave most readily in 36 of 47 crystals. In a sample of planes, a finer k-mesh or a thicker slab moved the work by under 1%, but by 3% where a face reconstructs deeply. Single points in a second code, our DFT code, on the same structures gave most works within 2%, and all within about 4%. With dispersion a slab still attracts its images: twice the vacuum raised such functionals' works by up to 0.013 J/m², which is 3% of a layered crystal's. A harder search of the wider cells was then added wherever a wider form competes, except in metallic elements, but such a plane may have a still lower one. The traction is that of the cut of the lowest rigid work, and on the learned potential another cut's peak is over 10% lower in 4% of planes.", "rigid_work_of_separation_J_per_m2": {"r2SCAN": 4.65, "PBEsol": 4.51, "RPBE": 3.35, "r2SCAN+rVV10": 5.21}, "relaxed_work_of_separation_J_per_m2": {"r2SCAN": 4.0, "PBEsol": 3.86, "RPBE": 2.71, "r2SCAN+rVV10": 4.55}, "agreement_on_the_lowest_work": "The methods span 1.84 J/m², or 49% of their mean size.", "peak_traction_GPa": {"r2SCAN": 46.8, "PBEsol": 47.4, "RPBE": 37.4, "r2SCAN+rVV10": 48.7}, "agreement_on_the_traction": "The methods span 11.3 GPa, or 25% of their mean size.", "opening_at_the_peak_r2SCAN_ang": 0.38, "Griffith_toughness_r2SCAN_MPa_sqrt_m": [1.2, 1.24], "stiffness_along_the_normal_r2SCAN_GPa": 534, "cut": {"bonds_broken_in_the_cell": "4 Ir–O of 1.99 Å", "outermost_atoms": "2 O on both faces", "gap_between_its_atomic_planes_ang": 0.99, "bonds_broken_per_nm2": 16.2, "rigid_work_per_broken_bond_r2SCAN_eV": 1.79}, "perfect_crystal_r2SCAN": {"space_group": "P4_2/mnm (136)", "conventional_cell_to_which_the_indices_refer": {"a_ang": 4.488, "c_ang": 3.161}, "atoms": [{"element": "O", "neighbours_ang": "1 Ir at 1.958, 2 Ir at 1.994", "bader_charge_e": -0.92}, {"element": "Ir", "neighbours_ang": "2 O at 1.958, 4 O at 1.994", "bader_charge_e": 1.83}]}, "rigid_opening_r2SCAN": {"columns": ["opening_ang", "energy_J_per_m2", "traction_GPa"], "rows": ["0 | 0.0 | 0.0", "0.15 | 0.288 | 33.7", "0.3 | 0.902 | 45.6", "0.38 | 1.273 | 46.8", "0.45 | 1.598 | 45.9", "0.6 | 2.252 | 40.7", "0.8 | 2.971 | 31.1", "1.05 | 3.603 | 20.0", "1.4 | 4.11 | 10.0", "1.9 | 4.432 | 3.88", "2.6 | 4.589 | 1.15", "3.6 | 4.643 | 0.16", "apart | 4.652 | –"]}, "starts_on_the_coarser_mesh_r2SCAN": [{"start": "the rigid cut", "work_J_per_m2": 4.0, "ended": "as the one given"}, {"start": "the rigid cut", "cut": {"bonds_broken_in_the_cell": "4 Ir–O of 1.96 Å, 4 Ir–O of 1.99 Å", "outermost_atoms": "1 O on both faces", "shape": "the sides interlock by 1.59 Å"}, "work_J_per_m2": 5.01}, {"start": "the rigid cut", "cut": {"bonds_broken_in_the_cell": "8 Ir–O of 1.99 Å", "outermost_atoms": "1 O on both faces", "shape": "the sides interlock by 1.59 Å"}, "work_J_per_m2": 5.35}, {"start": "the potential's lowest", "cut": {"bonds_broken_in_the_cell": "4 Ir–O of 1.96 Å, 4 Ir–O of 1.99 Å", "outermost_atoms": "1 O on both faces", "shape": "the sides interlock by 1.59 Å"}, "work_J_per_m2": 5.01}, {"start": "a shake of the best", "work_J_per_m2": 4.0}], "relaxed_slab_r2SCAN": {"work_function_eV": 5.34, "outermost_atoms_of_either_face": [{"element": "O", "depth_ang": 0.0, "moved_outwards_ang": -0.06, "moved_sideways_ang": 0.04, "neighbours_ang": "1 Ir at 1.876, 1 Ir at 1.905", "bader_charge_e": -0.83}, {"element": "Ir", "depth_ang": 0.76, "moved_outwards_ang": -0.03, "moved_sideways_ang": 0.12, "neighbours_ang": "1 O at 1.876, 1 O at 1.905, 1 O at 1.962, 1 O at 1.988, 1 O at 2.053", "bader_charge_e": 1.73}, {"element": "O", "depth_ang": 1.52, "moved_outwards_ang": 0.02, "moved_sideways_ang": 0.05, "neighbours_ang": "1 Ir at 1.988, 1 Ir at 2.005, 1 Ir at 2.053", "bader_charge_e": -0.94}], "structure": {"cell_ang": [[4.488, 0.0, 0.0], [0.0, 5.489, 0.0], [0.0, 0.0, 27.0]], "atoms_ang": ["O -3.133 2.516 6.314", "O -3.599 -0.229 6.314", "Ir 0.105 -1.754 7.075", "Ir -2.349 0.991 7.075", "O -1.362 -0.643 7.829", "O -0.882 2.101 7.829", "O -3.092 0.719 8.871", "O -3.640 -2.026 8.871", "Ir -0.022 -3.638 9.623", "Ir -2.222 -0.893 9.623", "O -1.387 -2.507 10.433", "O -0.857 0.237 10.433", "O -3.096 -1.100 11.422", "O -3.636 -3.845 11.422", "Ir 0.000 -5.461 12.216", "Ir -2.244 -2.716 12.216", "O -1.385 -4.329 13.014", "O -0.859 -1.584 13.014", "O -3.103 -2.924 14.003", "O -3.629 -5.668 14.003", "Ir 0.000 -7.281 14.801", "Ir -2.244 -4.536 14.801", "O -1.392 -6.152 15.595", "O -0.852 -3.407 15.595", "O -3.101 -4.745 16.584", "O -3.631 -7.490 16.584", "Ir 0.022 -9.104 17.394", "Ir -2.266 -6.359 17.394", "O -1.396 -7.971 18.145", "O -0.848 -5.226 18.145", "O -3.126 -6.609 19.187", "O -3.606 -9.354 19.187", "Ir -0.105 -10.988 19.941", "Ir -2.139 -8.243 19.941", "O -1.355 -9.768 20.703", "O -0.889 -7.024 20.703"]}}, "run_times": ["r²SCAN relaxation of the crystal, in VASP (6 atoms): 349 s on 32 vCPUs (AMD EPYC).", "a search of cuts and their faces on the learned potential PET-MAD (36 atoms): 463 s on 16 vCPUs (AMD EPYC).", "r²SCAN relaxation of a slab, in VASP, 5 runs (36 atoms): 2,123 to 6,264 s each on 32 vCPUs (AMD EPYC).", "r²SCAN trial of moments, in VASP (36 atoms): 2,219 s on 32 vCPUs (AMD EPYC).", "r²SCAN relaxation of a slab, from a shake, in VASP (36 atoms): 3,368 s on 32 vCPUs (Intel Xeon).", "r²SCAN single point of a slab, in VASP, 5 runs (36 atoms): 617 to 2,436 s each on 32 vCPUs (AMD EPYC, Intel Xeon).", "r²SCAN single point of the closed cell, in VASP (36 atoms): 889 s on 32 vCPUs (AMD EPYC).", "r²SCAN single point of a partly opened cut, in VASP, 11 runs (36 atoms): 574 to 1,398 s each on 32 vCPUs (AMD EPYC, Intel Xeon).", "PBEsol relaxation of the crystal, in VASP (6 atoms): 69 s on 32 vCPUs (AMD EPYC).", "PBEsol single point of the closed cell, in VASP (36 atoms): 440 s on 32 vCPUs (AMD EPYC).", "PBEsol single point of a slab, in VASP, 2 runs (36 atoms): 536 to 754 s each on 32 vCPUs (AMD EPYC, Intel Xeon).", "PBEsol single point of a partly opened cut, in VASP (36 atoms): 620 s on 32 vCPUs (AMD EPYC).", "RPBE relaxation of the crystal, in VASP (6 atoms): 79 s on 32 vCPUs (Intel Xeon).", "RPBE single point of the closed cell, in VASP (36 atoms): 614 s on 32 vCPUs (Intel Xeon).", "RPBE single point of a slab, in VASP, 2 runs (36 atoms): 526 to 763 s each on 32 vCPUs (AMD EPYC).", "RPBE single point of a partly opened cut, in VASP (36 atoms): 703 s on 32 vCPUs (AMD EPYC).", "r²SCAN+rVV10 single point of the closed cell, in VASP (36 atoms): 863 s on 32 vCPUs (AMD EPYC).", "r²SCAN+rVV10 single point of a slab, in VASP, 2 runs (36 atoms): 1,071 to 1,190 s each on 32 vCPUs (AMD EPYC).", "r²SCAN+rVV10 single point of a partly opened cut, in VASP (36 atoms): 1,072 s on 32 vCPUs (AMD EPYC).", "r²SCAN phonons and stiffness of the unstrained crystal, in VASP (24 atoms): 1,745 s on 32 vCPUs (AMD EPYC)."]}